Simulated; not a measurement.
{"formula": "Y2PdAs2", "space_group": "P6_3mc", "property": "electric field gradients and quadrupole couplings", "method": {"name": "r²SCAN", "program": "dft", "known_error": "In our tests on 74 crystals, 83 quadrupole couplings of various elements lay typically 10% from the measured ones, and within 25% four times in five, though small ones can be far off."}, "notes": ["The gradients are for atoms at rest. Vzz is the tensor's principal value of largest size. A coupling is the size of eQVzz/h, for the isotope's tabulated quadrupole moment Q (Stone, IAEA, INDC(NDS)-0833, 2021). A site's number counts its element's sites in the structure's order."], "caution": "Some of these results are doubtful; see the notes after them.", "structure": {"cell": {"a": 4.258, "c": 14.017}, "sites": [["Y", "2b", "1/3", "2/3", 0], ["Y", "2b", "1/3", "2/3", 0.2677], ["Pd", "2a", 0, 0, 0.1213], ["As", "2a", 0, 0, 0.3874], ["As", "2b", "1/3", "2/3", 0.6436]], "relaxed_in": "r²SCAN", "starting_structure": "a calculated one, made by putting other elements into a structure from the Materials Project or the Crystallography Open Database and relaxing it with the learned potential PET-OMat"}, "values": {"sites": {"Y1": {"Vzz_1e21_V_per_m2": 0.2, "asymmetry": 0.0}, "Y2": {"Vzz_1e21_V_per_m2": 0.29, "asymmetry": 0.0}, "Pd": {"Vzz_1e21_V_per_m2": null}, "As1": {"Vzz_1e21_V_per_m2": 2.64, "asymmetry": 0.0, "Vzz_axis": "along c", "isotope": "75As", "quadrupole_coupling_size_MHz": 19.8, "highest_NQR_line_MHz": 9.92}, "As2": {"Vzz_1e21_V_per_m2": -6.64, "asymmetry": 0.0, "Vzz_axis": "along c", "isotope": "75As", "quadrupole_coupling_size_MHz": 50.0, "highest_NQR_line_MHz": 25.0}}}, "ground_state": {"method": "r²SCAN", "program": "dft", "energy_above_hull_meV_per_atom": 23, "magnetic_order": "none"}, "notes_on_the_results": {"notes": ["In 10²¹ V/m², Vzz comes out as +11.8 (asymmetry 0.00) at Pd. That isn't given as a value, since it's what is left of large parts that cancel, on which our codes have disagreed.", "By Löwdin's projections, As1's p orbital along the axis of Vzz holds 1.34 electrons, and the two across it 1.38 each on average; As2's p orbital along the axis of Vzz holds 1.41 electrons, and the two across it 1.30 each on average. These counts move charge from anions to cations, so they compare only between sites with like neighbours, and to about 0.03 electron. In our tests an imbalance of under 0.2 electron followed the gradient poorly.", "At Y1 and Y2, a coarser mesh of k-points may change the gradient by up to a quarter, or by 0.04 × 10²¹ V/m² where it is small."]}, "run_times": {"this_property": ["r²SCAN single point with electric field gradients (10 atoms, 2,166 k-points): 27 s on 16 vCPUs (AMD EPYC).", "r²SCAN single point with electric field gradients (10 atoms, 1,125 k-points): 46 s on 4 vCPUs (AMD EPYC).", "r²SCAN single point (10 atoms, 576 k-points): 56 s on 4 vCPUs (AMD EPYC).", "Together these used 14 vCPU-minutes."]}}